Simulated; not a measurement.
{"formula": "Li4GaRh3O8", "space_group": "R-3m", "property": "spin–orbit splittings at the band edges", "method": {"name": "r²SCAN with spin–orbit coupling", "program": "dft", "known_error": "In our tests on 11 semiconductors with no atom heavier than tellurium, r²SCAN's split-off energies were typically 5% under the measured ones (in Carrier and Wei, arXiv:cond-mat/0403409), while its gaps are usually too narrow, and its spin splittings have had only one test against measurement (Sakano et al., arXiv:1205.3005)."}, "notes": ["The bands, and so the gap, were made self-consistent with spin–orbit coupling, with no atom moved.", "The crystal has an inversion, which with time reversal keeps every level twofold, so no band's spins are split.", "Coordinates of k are in the reciprocal axes of the conventional cell.", "The remaining notes are on the crystal's structure and ground state.", "In our tests on compounds of Rh, Ir, Pd, Pt or Au with oxygen or a halogen, the gap in r²SCAN was typically 30 to 50% narrower than HSE06's, which may itself be too wide."], "values": {"r²SCAN_gap_without_the_coupling_eV": 1.86, "r²SCAN_gap_with_the_coupling_eV": 1.86, "valence_top_at": "zone-boundary point k = (0, 0.5, 1)", "conduction_bottom_at": "zone-boundary point k = (0, 0.5, 1)", "valence_spin_splitting_meV": 0, "valence_spin_splitting_coefficient_α_eV_Å": 0, "conduction_spin_splitting_meV": 0, "conduction_spin_splitting_coefficient_α_eV_Å": 0}, "structure": {"cell": {"a": 6.01, "c": 14.204}, "sites": [["Li", "3a", 0, 0, 0], ["Li", "9e", 0.5, 0, 0], ["Ga", "3b", 0, 0, 0.5], ["Rh", "9d", 0.5, 0, 0.5], ["O", "6c", 0, 0, 0.2433], ["O", "18h", 0.1621, 0.8379, 0.5761]], "relaxed_in": "r²SCAN", "starting_structure": "a calculated one from the Alexandria database"}, "ground_state": {"method": "r²SCAN", "program": "dft", "energy_above_hull_meV_per_atom": 2, "magnetic_order": "none"}, "notes_on_the_results": {"notes": ["Without the coupling, neither edge is a threefold level that lies clear of the other bands, so no split-off energy is given."]}, "run_times": {"this_property": ["r²SCAN+SOC single point with band energies (16 atoms, 4×4×4 k-mesh, with a search for the band edges over many further k-points): 6 s on 16 vCPUs (Intel Xeon)."]}}